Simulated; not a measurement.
{"formula": "Na3CeRh2Se6", "space_group": "C2/m", "property": "orbital make-up of the electronic states", "method": {"name": "r²SCAN, with Löwdin's projections of the states", "program": "our DFT code", "known_error": "In our tests on 61 crystals, our DFT code and VASP agreed within 0.05 eV on a centre and 1 point on a share nine times in ten, but another choice of orbitals often changes a share by 10 to 60% of itself, and typically moves a centre by 0.1 eV, or by 0.3 for an early metal's d and 0.7 for a metal's p."}, "notes": ["Our DFT code projects the states on free atoms' orbitals, made orthogonal by Löwdin's method, and our own script averages over energy, so counts and shares are approximate.", "A shell's centre is the mean energy of the middle 80% of its filled states, over all its element's atoms, and its marks are the means around their 10% and 90% points. Its count includes its share of the bonds, so a formally empty shell has one too.", "Energies are from the Fermi level, and states are counted down to −12 eV, or −17 for Ce 5d and Se 4p. A shell may have gaps between its marks, so its centre is a mean and needn't be a level. Weight in a distant band can pull a mark far out, and the centre too.", "Densities of states are of both spins, and are converged to about 5%, except beside narrow peaks and in dips. Those at the Fermi level are averaged over about 0.1 eV, so beside a steep edge they take in its tail.", "The rest of the states lies in shells that aren't named, such as most elements' outer s, or in no orbital, as between the atoms. Most metals' empty p shells aren't projected on, so their neighbours' counts and shares take in part of that weight.", "The d shell of Ce is wide enough to take in part of the neighbours' states, so its weight in the filled states and at the Fermi level can be too high.", "These states are calculated without spin–orbit coupling, which would split Ce 4f and Se 4p.", "The remaining notes are on the crystal's structure and ground state.", "r²SCAN leaves the 4f electron of trivalent Ce at the Fermi level, which can make an insulator a metal. A partly filled 4f shell has several states in r²SCAN, and a calculation can end in one that is up to 0.1 eV per atom above the lowest.", "r²SCAN can give a metal moments that are too large, or that the real one lacks, and can choose the wrong order."], "caution": "The crystal's structure or ground state is in some doubt; see the notes after the results.", "structure": {"cell": {"a": 6.636, "b": 11.546, "c": 7.389, "beta": 108.03}, "sites": [["Na", "2a", 0, 0, 0], ["Na", "4g", 0, 0.3439, 0], ["Ce", "2d", 0, 0.5, 0.5], ["Rh", "4h", 0, 0.1674, 0.5], ["Se", "4i", 0.1959, 0, 0.7111], ["Se", "8j", 0.2395, 0.1886, 0.2893]], "relaxed_in": "r²SCAN", "starting_structure": "a calculated one from the Alexandria database"}, "values": {"filled_shells": {"Ce 5d": {"electrons_per_atom": 1.9, "centre_eV": null, "lower_mark_eV": null, "upper_mark_eV": -1.9}, "Ce 4f": {"electrons_per_atom": 1.2, "centre_eV": -0.38, "lower_mark_eV": -2.3, "upper_mark_eV": 0.0}, "Rh 4d": {"electrons_per_atom": 7.9, "centre_eV": -3.13, "lower_mark_eV": -5.1, "upper_mark_eV": -1.4}, "Se 4p": {"electrons_per_atom": 4.6, "centre_eV": -3.56, "lower_mark_eV": -5.3, "upper_mark_eV": -1.6}}, "states_at_the_fermi_level_per_eV_per_atom": 0.31, "mean_states_per_eV_per_atom_in_ranges_from_the_fermi_level": {"−1.5 to 0 eV": 0.28, "−0.3 to 0 eV": 0.27, "0 to 0.3 eV": 0.27, "0 to 1.5 eV": 0.61}, "shares_at_the_fermi_level_percent": {"Ce 4f": 82, "Rh 4d": 8, "Se 4p": 6, "Ce 5d": 1, "the rest": 3}, "states_at_the_fermi_level_per_eV_per_atom_of_its_element": {"Ce 5d": 0.021, "Ce 4f": 3.03, "Rh 4d": 0.15, "Se 4p": 0.036}}, "ground_state": {"method": "r²SCAN", "program": "our DFT code", "energy_above_hull_meV_per_atom": 78, "magnetic_order": "ferromagnetic", "kind_of_order_is_decided_in_this_method": false}, "notes_on_the_results": {"notes": ["Part of Ce 5d lies far down, among the s bands, which pull its lower mark down to −13.1 eV, and can pull its centre too, which comes out at −4.51 eV, so neither is given as a value.", "Within 1.5 eV of the Fermi level the density of states, per eV and atom and averaged over about 0.1 eV, is highest (1.28) at +1.10 eV. It stays above half of that from +0.98 to +1.33 eV. Unaveraged, it is under 0.002, as in a gap or a very light band, from about −0.90 to −0.15 eV.", "The remaining notes are on the crystal's structure and ground state.", "The magnetic order is undecided, since the states that were compared may fill their orbitals differently.", "The ground state's Fermi level lies about 0.2 eV above a gap of about 0.8 eV, with 1 electron between them for every 12 atoms."]}, "run_times": {"this_property": ["Our DFT code, r²SCAN single point with density of states (12 atoms, 245 k-points, 1,440-point k-mesh for the density of states, spin-polarised): 3.3 min on 16 vCPUs (AMD EPYC)."]}}